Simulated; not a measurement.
{"formula": "Pd8GaAl2", "space_group": "Immm", "property": "Bader charges", "method": {"name": "r²SCAN, with Bader's analysis of the density", "program": "our DFT code", "known_error": "In our tests on over 100 crystals, our DFT code's and VASP's mean charges of an element differed by 0.01 e in the median, and by about 0.3 e at most, in perchlorates, where our DFT code's match a calculation with all the electrons."}, "notes": ["Sites are numbered by element in the order of the structure's list, and are given only where an element's atoms differ by 0.05 e or more.", "A Bader charge is not an oxidation state: in a salt it's usually smaller, and in an alloy it also counts how the atoms share the space.", "Our own script averages the atoms' charges, and gives any maximum of the density on a bond between two like atoms of a non-metal or metalloid to those atoms.", "Electrons between the atoms, as in an electride, count as an atom's unless the density has a maximum there."], "values": {"mean_charges_e": {"Pd": -0.56, "Ga": 0.68, "Al": 1.91}, "charges_of_unlike_sites_e": {"Pd1": -0.48, "Pd2": -0.35, "Pd3": -0.71}, "mean_basin_volumes_Å3": {"Pd": 17.4, "Ga": 11.7, "Al": 6.0}}, "structure": {"cell": {"a": 4.093, "b": 6.946, "c": 11.492}, "sites": [["Pd", "4g", 0, 0.3109, 0], ["Pd", "4i", 0, 0, 0.1415], ["Pd", "8l", 0, 0.2208, 0.3405], ["Ga", "2b", 0, 0.5, 0.5], ["Al", "4j", 0.5, 0, 0.3059]], "relaxed_in": "r²SCAN", "starting_structure": "a calculated one from the Alexandria database"}, "ground_state": {"method": "r²SCAN", "program": "our DFT code", "energy_above_hull_meV_per_atom": 42, "magnetic_order": "none"}, "run_times": {"this_property": ["Our DFT code, r²SCAN single point with Bader charges (11 atoms, 540 k-points): 79 s on 4 vCPUs (Intel Xeon)."]}}